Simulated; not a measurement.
{"formula": "Na3Sc3SnO8", "space_group": "R-3m", "property": "Bader charges", "method": {"name": "r²SCAN, with Bader's analysis of the density", "program": "our DFT code", "known_error": "In our tests on over 100 crystals, our DFT code's and VASP's mean charges of an element differed by 0.01 e in the median, and by about 0.3 e at most, in perchlorates, where our DFT code's match a calculation with all the electrons."}, "notes": ["A Bader charge is not an oxidation state: in a salt it's usually smaller, and in an alloy it also counts how the atoms share the space.", "Our own script averages the atoms' charges, and gives any maximum of the density on a bond between two like atoms of a non-metal or metalloid to those atoms.", "The values leave out spin–orbit coupling.", "The remaining notes are on the crystal's structure and ground state.", "The gap in r²SCAN is typically 20 to 30% too narrow, by our tests."], "values": {"mean_charges_e": {"Na": 0.87, "Sc": 2.08, "Sn": 2.47, "O": -1.41}, "mean_basin_volumes_Å3": {"Na": 8.3, "Sc": 8.5, "Sn": 9.9, "O": 16.0}}, "structure": {"cell": {"a": 6.317, "c": 16.408}, "sites": [["Na", "9d", 0.5, 0, 0.5], ["Sc", "9e", 0.5, 0, 0], ["Sn", "3a", 0, 0, 0], ["O", "6c", 0, 0, 0.2675], ["O", "18h", 0.1619, 0.8381, 0.0661]], "relaxed_in": "r²SCAN", "starting_structure": "a calculated one from the Alexandria database"}, "ground_state": {"method": "r²SCAN", "program": "our DFT code", "energy_above_hull_meV_per_atom": 49, "magnetic_order": "none"}, "run_times": {"this_property": ["Our DFT code, r²SCAN single point with Bader charges (15 atoms, 6×6×6 k-mesh): 8 s on 4 vCPUs (AMD EPYC)."]}}